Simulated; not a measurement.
{"step": "CCHCHC(C)CCHO* → CCHCHC(C)C* + HCO*", "face": "Ru(0001)", "about": "Part of a network of reactions for the thermal atomic layer deposition of Ru on itself. The slab was cut from the crystal at rev-vdW-DF2's lattice (a = 2.711, c = 4.276 Å), and is 6.4 Å thick, with its lowest 50% of atoms held. In rev-vdW-DF2's tests of this slab with Cl, CO and an adatom, a finer k-mesh than the energies' moved an energy of adsorption by up to 0.01 eV (0.5%), a wider cell (where the site was the same) by 0.01 eV (0.6%), and more held layers by 0.07 eV (3.3%), where the percentages are of those energies' mean size.", "method": "Plane-wave PAW DFT in our DFT code. rev-vdW-DF2 made the structures and vibrations, from starts that learned potentials proposed, and r²SCAN+rVV10, optB88-vdW and RPBE are single points on those structures. optB88-vdW is close kin to rev-vdW-DF2, so their agreement shows little, and RPBE has no dispersion, so it binds large fragments too weakly. A star marks what is adsorbed. Each fragment is alone in its cell on a clean face, where a film that grows is crowded and rough. Energies are electronic, with no zero-point energy unless they say so. The slab is Ru64, with its lowest 32 atoms held, in a cell of 1.02 nm² by 25 Å, with a dipole correction. Its k-mesh is 2×2 shifted for structures and 3×3 shifted for energies, which are extrapolated from a Gaussian smearing of 0.2 eV. Each energy had a search for lower electronic states. rev-vdW-DF2's also tested for a magnet, and the other methods have spin only where it found one. Wavenumbers are with the slab held still, so by the reduced mass the stretch of a bond to one of its atoms is too low, by up to about half where that atom is much the lighter. Reactants and products are each at their lowest found, and apart, from runs that aren't among those timed here. Atoms count as bonded within 1.22 times the sum of their covalent radii plus 0.1 Å, and hollows of different stacking aren't told apart.", "search": "The learned potential PET-MAD began 18 scans and 40 guesses with the bonds half made, and refined the lowest, which it also tried at 24 other places. Another learned potential climbed from 32 copies of the lowest tops. DFT tried 2 of the lowest paths, and a lower one may exist. Moves between sites and conformers are taken to be faster than the step. One calculator jumped between all these structures, which is the likely cause of any warning on its trajectory's energy.", "known_errors": ["Against 15 barriers of small molecules on Ru, Rh, Ir and NiAl, derived from measurements (three are those of functionals that match molecular beams, one of them RPBE), the mean absolute error was 0.41 eV (46% of the mean size) in rev-vdW-DF2, 0.50 (55%) in r²SCAN+rVV10, 0.35 (39%) in optB88-vdW and 0.16 (18%) in RPBE. On average rev-vdW-DF2 put the 7 from the gas 0.56 eV (77%) too low, the 5 splittings on the surface 0.29 eV (31%) too low and the 3 recombinations 0.28 eV (22%) too high. In rev-vdW-DF2, 29 differences between them of over 0.2 eV (0.87 on average) were 58% off, and 86% had the right sign. So rev-vdW-DF2 missed our pass mark (0.2 eV and 25%, with differences under 50% off and 85% right in sign). RPBE met it. Trends between faces are barely tested. No measured case had a halogen, a precursor or a large ligand, or was on Mo or a silicide.", "A random 162 steps were searched again on PET-MAD alone, about three times as hard and from another seed. In rev-vdW-DF2 its top was over 0.1 eV lower (about 14% of a typical barrier) in 24, and that much higher in 11. Only 10 of the lower ones were converged saddles that lead to the products, and those were at most 0.5 eV lower.", "As a test of the program alone, VASP made r²SCAN+rVV10 single points on the same structures for 1099 steps of smaller fragments without spin. Its barriers differed from our DFT code's by a mean 0.004 eV (0.6% of their mean size), and by at most 0.03."], "outcome": "The top is a saddle that was converged on DFT's forces, with a negative curvature along its mode. DFT relaxations from its two sides gave the structures before and after it. Those could stop at 0.05 eV/Å, so either may be a shelf and no true minimum.", "top_above_the_reactants_eV": {"rev-vdW-DF2": 0.78, "r²SCAN+rVV10": 0.79, "optB88-vdW": 0.83, "RPBE": 0.81, "range": "0.05 eV, 6% of their mean size (0.05 eV without RPBE)"}, "reaction_energy_eV": {"rev-vdW-DF2": 0.17, "r²SCAN+rVV10": 0.09, "optB88-vdW": 0.23, "RPBE": 0.22, "range": "0.14 eV, 79% of their mean size (0.14 eV without RPBE)", "signs": "agree"}, "rates": {"about": "By transition-state theory, at kT/h over the highest in free energy of the top and the two sides, with no tunnelling, diffusion or count of equivalent paths. Where two fragments meet, a constant is per site, and is to be multiplied by both coverages. The adsorbate's atoms vibrate harmonically on a rigid slab, with imaginary modes and those under 50 cm⁻¹ raised to that, which understates the entropy of what is loosely bound.", "°C": [200, 300, 400], "forward": {"rev-vdW-DF2_zero_point_change_to_the_top_eV": -0.08, "rev-vdW-DF2_prefactor_over_the_top_at_300_°C_per_s": "3.3e+12", "log10_rate_constant_per_s": {"rev-vdW-DF2": [4.9, 6.3, 7.3], "r²SCAN+rVV10": [4.9, 6.3, 7.2], "optB88-vdW": [4.4, 5.9, 6.9], "RPBE": [4.6, 6.0, 7.0], "range": [0.5, 0.4, 0.4], "range_without_RPBE": [0.5, 0.4, 0.4]}}, "backward": {"rev-vdW-DF2_zero_point_change_to_the_top_eV": 0.0, "rev-vdW-DF2_prefactor_over_the_top_at_300_°C_per_s": "4.1e+12", "log10_rate_constant_per_s": {"rev-vdW-DF2": [6.0, 7.2, 8.0], "r²SCAN+rVV10": [5.1, 6.5, 7.4], "optB88-vdW": [6.2, 7.3, 8.1], "RPBE": [6.3, 7.4, 8.2], "range": [1.2, 0.9, 0.8], "range_without_RPBE": [1.1, 0.8, 0.7]}}}, "in_rev-vdW-DF2": {"apart": {"CCHCHC(C)CCHO*": "C to 3 Ru (×2); C to 1 Ru (×3); C to 2 Ru; O to 1 Ru", "HCO*": "C to 2 Ru; O to 2 Ru", "CCHCHC(C)C*": "C to 3 Ru (×3); C to 1 Ru (×2)"}, "along_the_path": {"before": {"eV_against_the_top_on_the_structures_mesh": -0.81, "parting_C8–C9_Å": 1.44, "bonded": "C to 3 Ru (×2); C to 1 Ru (×3); C to 2 Ru; O to 2 Ru"}, "top": {"eV_against_the_top_on_the_structures_mesh": 0.0, "parting_C8–C9_Å": 1.94, "bonded": "C to 3 Ru (×3); C to 1 Ru (×3); O to 1 Ru"}, "after": {"eV_against_the_top_on_the_structures_mesh": -0.65, "parting_C8–C9_Å": 2.98, "bonded": "C to 3 Ru (×3); C to 1 Ru (×2); C to 2 Ru; O to 1 Ru"}}, "at_the_top": {"bonds_to_the_slab_Å": {"C1–Ru(s)": [2.0, 2.04, 2.08], "C2–Ru(s)": [2.25], "C6–Ru(s)": [2.07], "C7–Ru(s)": [1.97, 2.02, 2.14], "C8–Ru(s)": [2.04, 2.13, 2.19], "C9–Ru(s)": [2.04], "O11–Ru(s)": [2.15]}, "own_bonds_Å": {"C1–C2": 1.44, "C2–C4": 1.45, "C4–C6": 1.46, "C6–C7": 1.47, "C6–C8": 1.52, "C9–O11": 1.28}, "bader_charge_e": -1.76, "bader_charges_e": {"C1": -0.47, "C2": -0.07, "C4": -0.06, "C6": -0.07, "C7": -0.45, "C8": -0.43, "C9": 0.64, "O11": -1.05}, "work_function_eV": {"clean": 5.3, "with_it": 4.82}, "d_band_centre_of_the_bonded_atoms_when_clean_eV": -1.46, "largest_move_of_a_slab_atom_Å": 0.17, "wavenumbers_cm-1": "347i 180 193 223 263 300 340 370 418 443 476 491 514 553 575 607 649 722 775 829 850 890 992 1040 1151 1205 1215 1267 1302 1347 2914 3024 3045", "structure_Å": "C1 0.00 0.00 1.36; C2 -1.10 -0.35 2.23; H3 -1.04 -1.24 2.86; C4 -2.34 0.40 2.29; H5 -3.18 -0.12 2.76; C6 -2.52 1.80 1.93; C7 -1.37 2.44 1.28; C8 -3.81 2.43 1.42; C9 -5.63 2.17 2.04; H10 -5.53 1.59 2.97; O11 -6.35 3.23 2.11; Ru(s) -1.37 -0.87 0.06; Ru(s) 0.08 1.59 0.16; Ru(s) 1.41 -0.82 0.13; Ru(s) -2.68 1.48 -0.11; Ru(s) -1.28 3.99 0.07; Ru(s) -3.95 3.95 0.07; Ru(s) -5.32 1.51 0.14; Ru(s) -6.70 3.86 0.08"}}, "run_times": ["a search for a fragment's poses with the learned potential PET-MAD (75 atoms): 723 s on 16 vCPUs (AMD EPYC).", "a search for a step's saddles with the learned potential PET-MAD (75 atoms): 1,264 s on 16 vCPUs (AMD EPYC).", "rev-vdW-DF2 search for a saddle and its ends in our DFT code, with the learned potential PET-MAD choosing the steps (75 atoms): 735 s on 16 vCPUs (AMD EPYC).", "rev-vdW-DF2 relaxation of a slab in our DFT code (64 atoms): 29 s on 16 vCPUs (AMD EPYC).", "rev-vdW-DF2 single point on a slab in our DFT code, with a search for lower electronic states, 3 runs (64 to 75 atoms): 18 to 333 s each on 16 vCPUs (AMD EPYC).", "r²SCAN+rVV10 single point on a slab in our DFT code, with a search for lower electronic states, 2 runs (64 to 75 atoms): 115 to 229 s each on 16 vCPUs (AMD EPYC).", "optB88-vdW single point on a slab in our DFT code, with a search for lower electronic states, 2 runs (64 to 75 atoms): 35 to 94 s each on 16 vCPUs (AMD EPYC).", "RPBE single point on a slab in our DFT code, with a search for lower electronic states, 2 runs (64 to 75 atoms): 31 to 61 s each on 16 vCPUs (AMD EPYC).", "searches for saddles and their ends with a learned potential, and not DFT (75 atoms): 19 s on one shared H100.", "rev-vdW-DF2 force constants of an adsorbate by finite differences in our DFT code, 2 runs (75 atoms): 656 to 754 s each on 16 vCPUs (AMD EPYC)."]}